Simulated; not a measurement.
{"formula": "NiRhCu", "space_group": "P2_1/m", "property": "magnetocrystalline anisotropy and orbital moments", "method": {"name": "r²SCAN with spin–orbit coupling, in the projected form, by second variation, summed by tetrahedra, without the spins' canting", "program": "dft", "known_error": "On 20 ferromagnetic metals in our tests, given their measured structures and orders, it had the measured easy direction for 16 and the anisotropy constant within a factor of two for 10, but another order can reverse its sign. r²SCAN has no unique form for spins that can tilt. On 60 random magnets with small cells, in the DFT code but with smearing, older PAW data and coarser k-meshes, the spin–orbit part in its multicollinear form, which we trust less, differed from the projected form's by a median of 21%, and had the other sign for 6."}, "notes": ["The anisotropy is for 0 K, and includes the dipolar energy. We haven't tested the orbital moments against measurements.", "The remaining notes are on the crystal's structure and ground state.", "r²SCAN can give a metal moments that are too large, or that the real one lacks, and can choose the wrong order."], "caution": "Some of these results are doubtful; see the notes after them.", "values": {"anisotropy_constant_MJ_per_m3": 0.077, "anisotropy_energy_meV_per_magnetic_atom": 0.0087, "easy_axis": "b", "hard_axis": "[0.42 0 1]", "direction_is_clear_of_the_k_point_error": false, "spin_magnetisation_T": 0.43, "orbital_moments_μB": {"spins along b": {"Ni": 0.063, "Rh": 0.04, "Cu": 0.002}, "spins along [1 0 −0.20]": {"Ni": 0.069, "Rh": 0.031, "Cu": 0.002}}}, "structure": {"cell": {"a": 4.419, "b": 2.612, "c": 6.295, "beta": 90.73}, "sites": [["Ni", "2e", 0.0843, 0.25, 0.1648], ["Rh", "2e", 0.4083, 0.25, 0.8322], ["Cu", "2e", 0.7575, 0.25, 0.5065]], "relaxed_in": "r²SCAN", "starting_structure": "a calculated one from the Alexandria database"}, "ground_state": {"method": "r²SCAN", "program": "dft", "energy_above_hull_meV_per_atom": 45, "magnetic_order": "ferromagnetic"}, "notes_on_the_results": {"notes": ["Spin–orbit coupling is added to the collinear state by second variation. In r²SCAN the spin moments within atomic spheres are Ni 0.85, Rh 0.53, Cu 0.04 μB. The magnetic atoms are taken to be those of Ni and Rh.", "The easiest direction comes out as b. Spins along [1 0 −0.20] cost 0.0087 meV per magnetic atom more, and along [0.42 0 1], the hardest, 0.0759. The barrier between the first two is K = 0.077 MJ/m³, to within about 0.054 from the k-points and how they are summed. K is too near its error, so which direction is easier isn't settled.", "In meV per magnetic atom, the energy along [1 0 −0.20] less that along b is made of +0.0044 from spin–orbit coupling in second variation with smearing, +0.0039 from removing the smearing and +0.0004 from the dipolar fields between the atoms (without a sample's shape). Half the change in each element's spin–orbit energy is Ni +0.0293, Rh −0.0335, Cu +0.0056. That splits what two elements cause together equally between them, and would add up to the first part if second order were exact. The shares leave out what removing the smearing adds, so they are at best a rough guide to which element causes the anisotropy.", "Orbital moments are means over a site's atoms, projected on orthogonalised (Löwdin) atomic orbitals, in second variation, and positive where parallel to the atom's spin.", "The anisotropy field 2|K|/M would be 0.45 T and the hardness 0.73, but no field, magnetic hardness or energy product is given as a value, since K's sign isn't settled.", "The elements' parts nearly cancel, so second variation may be far off a self-consistent result.", "The dipolar part is summed over the spin density of the run without spin–orbit coupling. It leaves out each atom's field on itself, taking an atom to be all the points that lie nearest to it.", "In its projected form, r²SCAN sees the spin density only along the direction that is being tested, so a tilt of the spins away from that direction has no exchange field. Symmetry lets the spins cant when they lie along some of these directions. The projected form leaves out the energy of that canting, which can exceed the whole anisotropy, and reverse its sign.", "The finest k-mesh has 15,552 points. The directions' energies are summed on it by tetrahedra, which have no smearing but converge more slowly with the k-mesh. The density, the spin and orbital moments and the elements' shares have a Gaussian smearing of 0.1 eV. The PAW data and the cutoff, of 528 eV, are the defaults of the DFT code."]}, "run_times": {"this_property": ["r²SCAN single point (6 atoms, 576 k-points, spin-polarised): 91 s on 4 vCPUs (Intel Xeon).", "NumPy and SciPy, dipolar sum over the spin density: 7 s on 4 vCPUs (Intel Xeon).", "r²SCAN single point with force-theorem magnetic anisotropy, continued from the converged state, 2 runs (6 atoms, 576 k-points, spin-polarised): 13 min (4,608-point k-mesh for the non-self-consistent bands) and 27 min (15,552-point k-mesh for the non-self-consistent bands) on 4 vCPUs (Intel Xeon).", "Together these used 2.8 vCPU-hours."]}}